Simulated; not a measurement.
{"property": "migration barrier of a dopant or an impurity", "host": "ZnSe", "host_structure": "zinc-blende", "guest": "P", "defect": "interstitial P", "charge": -1, "unpaired_electrons": 0, "choice_of_charge": "A rough first look in r²SCAN tried the charges +3, +1, 0 and −1. This one was taken as the lowest of those over part of the gap. It needn't be the stable one at a given Fermi level.", "definition": "The highest point of the lowest path that was found on which the guest can travel without end in at least one direction, counted from the defect's lowest form (a form is a relaxed local minimum), at a fixed charge and spin. As for diffusion in equilibrium, the path needn't pass through that form, though a guest that starts there has to get out of it first. The guest may take a host atom's site while that atom stays beside it (within 3.3 Å for the lowest form, unless the path has a lower one, and about 4.7 Å on the way, or 0.3 Å more in the larger cell). It leaves out the energy to form the defect, and any trapping at others.", "method": "Plane-wave PAW DFT in our DFT code, on the host's r²SCAN lattice, with the supercell fixed and all atoms free. Forms were relaxed from many starts and joined by climbing-image elastic bands, in r²SCAN at 420 eV, in 64 sites with 2×2×2 k-points. The search then went on from its low forms and hops in 128 sites with one mean-value k-point. In all it took 107 relaxations and 75 bands in r²SCAN. r²SCAN's barrier is from single points on the deciding structures, at 520 eV with 2×2×2 k-points. HSE06's adds to each of those the change from r²SCAN to HSE06 in the 64-site cell, where both relaxed the forms and the bands. HSE06 had no search of its own. The barrier has no spin polarisation. Single points at 420 eV, with the searches' k-points, then tested the lowest form and the highest saddle against r²SCAN's triplet and, if that lay under 2.5 eV above, against a start with opposite spins. Warnings about magnetism can come from those. A charged cell has a uniform background, and no correction, which would nearly cancel in a barrier. There is no zero-point, thermal, spin–orbit or added dispersion term.", "known_errors": "Against measured barriers of interstitials, r²SCAN missed 13 in covalent semiconductors, mostly silicon, by 0.11 eV on average (at worst 0.75 too low); 5 of H, Li and He in TiO₂, SnO₂ and In₂O₃ by 0.42 eV on average (at worst 1.15 too low); and 10 loosely measured ones, most in nitrides, by 0.43 eV on average (at worst 1.15 too low). HSE06 did about as well. None was of a halogen or in HfO₂, ZrO₂ or Al₂O₃, and a measured barrier can include trapping or be along a harder direction. The search can miss a lower form or path. A second one, with other random starts and twice the effort, moved 3 of 97 barriers by over 0.1 eV. VASP, on the same structures, came within 0.02 eV of 18 r²SCAN barriers of closed-shell defects in hosts with a gap, on average, and 0.11 at worst.", "migration_barrier_eV": {"r2SCAN": 0.78, "HSE06": 0.79}, "r2SCAN_barrier_is_for_travel": "in all three dimensions", "directions": {"about": "These are r²SCAN's as relaxed, and those by extent count from form A. Directions and planes are in the conventional cell, and stand for their equivalents, which together may span more dimensions than one path does. All but the lowest had a lighter search, and so are upper bounds.", "r2SCAN_barriers_by_extent_of_travel_eV": {"in all three dimensions": 0.81}}, "path": {"about": "Structures and energies here are r²SCAN's as relaxed, before the final single points, and energies count from form A. A letter stands for all of a form's copies by symmetry, and a hop may be taken either way. Up to five of the lowest forms are listed, with those on the path. Other atoms than those named may lie well off their sites. A hop's end can differ from its form's energy, since with few k-points the copies do, and since nearly alike structures count as one form.", "forms": {"A": {"r2SCAN_energy_eV": 0.0, "is": "P 0.8 Å from a site of Se, with a displaced Se atom 2.2 Å from it. Nearest to the guest are 1 Se at 2.24 Å and 3 Zn at 2.26 to 2.31 Å."}, "B": {"r2SCAN_energy_eV": 0.18, "is": "P 0.8 Å from a site of Se, with a displaced Se atom 2.2 Å from it. Nearest to the guest are 1 Se at 2.23 Å and 3 Zn at 2.28 to 2.33 Å."}, "C": {"r2SCAN_energy_eV": 0.56, "is": "P between the sites. Nearest to the guest are 2 Zn at 2.22 to 2.39 Å and 2 Se at 2.50 to 2.52 Å."}, "D": {"r2SCAN_energy_eV": 0.63, "is": "P on a site of Se, with a displaced Se atom 2.6 Å from it. Nearest to the guest are 4 Zn at 2.29 to 2.46 Å and 1 Se at 2.61 Å."}, "E": {"r2SCAN_energy_eV": 0.81, "is": "P between the sites. Nearest to the guest are 2 Zn at 2.22 to 2.40 Å and 1 Se at 2.30 Å."}}, "hops": [{"hop": 1, "between": ["A", "C"], "largest_moves": "Zn by 1.6 Å, P by 1.4 Å and Se by 1.1 Å", "r2SCAN_energies_along_it_eV": [0.0, 0.1, 0.55, 0.79, 0.74, 0.59, 0.56], "is_the_highest": true}, {"hop": 2, "between": ["A", "A"], "largest_moves": "Se by 1.3 Å and P by 1.2 Å", "r2SCAN_energies_along_it_eV": [0.0, 0.12, 0.42, 0.81, 0.52, 0.23, 0.15]}, {"hop": 3, "between": ["A", "A"], "largest_moves": "Se by 1.9 Å", "r2SCAN_energies_along_it_eV": [0.0, 0.08, 0.19, 0.14, 0.08, 0.07]}], "a_sequence_of_hops_that_repeats": [1, 1, 2, 3], "at_the_highest_saddle": "Nearest to the guest are 3 Zn at 2.25 to 2.54 Å and 1 Se at 2.30 Å."}, "r2SCAN_as_relaxed_by_sites_in_the_supercell_eV": {"64": 0.74, "128": 0.81, "64, for the larger cell's form and saddle": 0.72}, "structures": {"about": "The cells are the host's r²SCAN ones. The atoms are those within 4.5 Å of the guest, in Å from it, as r²SCAN relaxed them. The saddle needn't lie beside the lowest form.", "space_group": "F-43m (216)", "conventional_cell_ang": [[5.666, 0.0, 0.0], [0.0, 5.666, 0.0], [0.0, 0.0, 5.666]], "supercell_ang": [[0.0, 11.332, 11.332], [11.332, 0.0, 11.332], [11.332, 11.332, 0.0]], "lowest_form": ["P 0.00 0.00 0.00", "Se -0.20 -1.58 -1.58", "Zn -1.86 0.91 0.91", "Zn 1.10 1.07 -1.72", "Zn 1.11 -1.72 1.07", "Se -0.38 2.36 2.36", "Se 2.60 2.50 -0.41", "Se 2.60 -0.41 2.50", "Zn -2.27 -2.25 -2.25", "Se -0.38 -3.26 2.33", "Se -0.38 2.33 -3.26", "Zn 1.05 3.78 0.97", "Zn 1.05 0.97 3.78", "Se -3.27 2.34 -0.49", "Se -3.27 -0.49 2.34", "Se 2.45 -0.42 -3.28", "Se 2.45 -3.28 -0.42", "Zn 3.91 0.99 0.99"], "highest_saddle": ["P 0.00 0.00 0.00", "Zn -1.94 1.07 0.42", "Se -0.06 -1.45 -1.78", "Zn 1.33 -1.95 0.53", "Zn 1.04 0.80 -2.18", "Zn -1.10 -1.30 2.32", "Se -0.27 2.40 1.89", "Se 2.77 -0.51 1.93", "Zn 1.24 0.97 3.21", "Se 2.61 2.31 -1.00", "Se -3.30 -0.47 1.76", "Se -0.20 -3.46 1.73", "Zn 1.15 3.71 0.40", "Zn -2.04 -2.23 -2.71", "Se -3.21 2.38 -1.10", "Zn 4.04 0.90 0.40", "Se -0.27 2.22 -3.76", "Se 2.66 -3.38 -1.02"]}, "warnings_in_any_run_including_those_set_aside": {"cutoff_below_recommended": "The cutoff of 420 eV is below the recommended 500 eV.", "lost_moment": "An atom or the cell lost its initial magnetic moment.", "neb_end_point": "The last end point is at least 0.009 eV higher than another geometry on the same side of the energy maximum, so the barrier from this end point is underestimated."}, "run_times": ["a first look at one charge, with several r²SCAN relaxations side by side, in our DFT code (65 atoms): 1,650 s on 16 vCPUs (AMD EPYC).", "a stretch of the search, which is many r²SCAN relaxations and elastic bands, in our DFT code, 7 runs (65 to 129 atoms): 909 to 6,467 s each on 16 vCPUs (AMD EPYC).", "r²SCAN single point, in our DFT code, 2 runs (65 atoms): 67 to 68 s each on 16 vCPUs (AMD EPYC).", "r²SCAN single point, at the higher cutoff and on the finer mesh, in our DFT code, 5 runs (129 atoms): 201 to 295 s each on 16 vCPUs (AMD EPYC).", "relaxations in r²SCAN and then in HSE06, in our DFT code, 2 runs (65 atoms): 283 to 332 s each on 16 vCPUs (AMD EPYC).", "elastic bands in r²SCAN and then in HSE06, with their ends' relaxations, in our DFT code, 3 runs (65 atoms): 1,624 to 2,094 s each on 16 vCPUs (AMD EPYC).", "HSE06 single point, in our DFT code (65 atoms): 275 s on 16 vCPUs (AMD EPYC).", "r²SCAN single points that test a closed shell against spin-polarised states, in our DFT code (129 atoms): 443 s on 16 vCPUs (AMD EPYC).", "r²SCAN and HSE06 single points that test a closed shell against spin-polarised states, in our DFT code, 2 runs (65 atoms): 2,117 to 2,139 s each on 16 vCPUs (AMD EPYC)."]}